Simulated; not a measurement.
{"formula": "Y3CoAlS7", "space_group": "P6_3", "property": "surface energy and band edges", "of": {"face": "(1 0 -1 1)", "terminations": ["S (out of 3 S), with S at 0.14 Å and Co at 0.65 Å beneath it as cut", "AlS, with 2 S (out of 3 S) at 0.31 Å and Y at 0.65 Å beneath it as cut"]}, "method": {"name": "r²SCAN on a slab", "program": "dft"}, "notes": ["The cut isn't flat, but goes round some atoms.", "The cut breaks 8.1 Y–S (2.76 to 3.01 Å), 3.0 Co–S (2.43 to 2.56 Å) and 2.0 Al–S (2.23 Å) bonds per nm², for the two new faces together.", "The slab's two sides differ, so its energy and stress are their means, and any pair of numbers is in the order of the terminations.", "The slab is bare and stoichiometric. A learned potential (PET-OMat) chose its cut.", "The remaining notes are on the crystal's structure and ground state.", "r²SCAN can choose the wrong magnetic order, or give one to a crystal that really has none."], "caution": "Some of these results are doubtful; see the notes after them.", "values": {"mean_surface_energy_J_per_m2": null, "ionisation_energy_eV": null, "electron_affinity_eV": null}, "structure": {"cell": {"a": 9.6, "c": 6.146}, "sites": [["Y", "6c", 0.1543, 0.3777, 0], ["Co", "2a", 0, 0, 0.3281], ["Al", "2b", "1/3", "2/3", 0.426], ["S", "2b", "1/3", "2/3", 0.7887], ["S", "6c", 0.0912, 0.5698, 0.2713], ["S", "6c", 0.1019, 0.2351, 0.5929]], "relaxed_in": "r²SCAN", "starting_structure": "a calculated one from the Materials Project", "slab": {"atoms": 240, "thickness_A": 24.7, "surface_cell": {"a": 11.39, "b": 17.74, "gamma": 79.3}}}, "ground_state": {"method": "r²SCAN", "program": "dft", "energy_above_hull_meV_per_atom": 29, "magnetic_order": "antiferromagnetic", "kind_of_order_is_decided_in_this_method": false}, "notes_on_the_results": {"notes": ["As cut, the slab has an electric field inside, from a polar cut or from charge that passes between its sides, and it wasn't relaxed. Another termination of this face needn't have one. Such a field tilts a slab's levels, and makes its energy depend on its thickness. So its figures are unreliable, and none is given as a value.", "The remaining notes are on the crystal's structure and ground state.", "In its magnetic order, a distortion shifts atoms by up to 0.02 Å, which is averaged out in the structure that is given.", "Without a U, the gap in r²SCAN of a compound with moments on an open d shell can be several times too narrow."], "on_the_method": {"known_error": "None applies, since it gives no value."}}, "run_times": {"this_property": ["The learned potential PET-OMat, first guess at the structure, which DFT may not use (48 atoms): 8 s on 4 vCPUs (Intel Xeon).", "The learned potential PET-OMat, screening and relaxations of candidate slabs, 5 runs: from 9 s (at most 96 atoms) to 6.3 min (at most 200 atoms, 6 faces) on 16 vCPUs, summing to 16 min.", "r²SCAN relaxation in a fixed cell, 8 runs (spin-polarised, cell with vacuum): from 2.4 min (48 atoms, 12 k-points, 7 steps) to 20 min (144 atoms, 8 k-points, 6 steps) on 16 vCPUs (AMD EPYC), summing to 81 min.", "r²SCAN relaxation in a fixed cell (240 atoms, 4 k-points, spin-polarised, cell with vacuum, 7 steps): 19 min on 32 vCPUs (AMD EPYC).", "r²SCAN single point, 15 runs (spin-polarised): from 40 s (48 atoms, 6 k-points, cell with vacuum) to 27 min (48 atoms, 280 k-points) on 16 vCPUs (AMD EPYC), summing to 99 min.", "r²SCAN single point, 5 runs (240 atoms, spin-polarised, cell with vacuum): from 19 min (6 k-points) to 63 min (20 k-points) on 32 vCPUs (AMD EPYC), summing to 3.1 h.", "r²SCAN single point with band energies, 5 runs (spin-polarised): from 25 s (48 atoms, 8 k-points, bands at 1 k-point) to 18 min (144 atoms, 10 k-points, bands at 17 k-points, cell with vacuum) on 16 vCPUs (AMD EPYC), summing to 45 min.", "r²SCAN single point with band energies (240 atoms, 6 k-points, bands at 14 k-points, spin-polarised, cell with vacuum): 36 min on 32 vCPUs (AMD EPYC).", "HSE06 single point with band energies (48 atoms, 8 k-points, bands at 2 k-points, spin-polarised): 4.7 min on 32 vCPUs (AMD EPYC).", "HSE06 single point, 2 runs (48 atoms, 6 k-points, spin-polarised, cell with vacuum): 8.3 to 8.5 min each on 16 vCPUs (AMD EPYC).", "HSE06 single point (96 atoms, 3 k-points, spin-polarised, cell with vacuum): 12 min on 32 vCPUs (AMD EPYC).", "Together these used 206 vCPU-hours.", "These runs were for 6 cuts of its faces together."]}}